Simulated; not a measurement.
{"formula": "La3RuSn2", "space_group": "Pnma", "property": "Bader charges", "method": {"name": "r²SCAN, with Bader's analysis of the density", "program": "our DFT code", "known_error": "In our tests on over 100 crystals, our DFT code's and VASP's mean charges of an element differed by 0.01 e in the median, and by about 0.3 e at most, in perchlorates, where our DFT code's match a calculation with all the electrons."}, "notes": ["Sites are numbered by element in the order of the structure's list, and are given only where an element's atoms differ by 0.05 e or more.", "A Bader charge is not an oxidation state: in a salt it's usually smaller, and in an alloy it also counts how the atoms share the space.", "Our own script averages the atoms' charges, and gives any maximum of the density on a bond between two like atoms of a non-metal or metalloid to those atoms.", "Electrons between the atoms, as in an electride, count as an atom's unless the density has a maximum there.", "The values leave out spin–orbit coupling."], "values": {"mean_charges_e": {"La": 1.31, "Ru": -1.26, "Sn": -1.33}, "charges_of_unlike_sites_e": {"La1": 1.36, "La2": 1.24, "La3": 1.31, "Sn1": -1.44, "Sn2": -1.21}, "mean_basin_volumes_Å3": {"La": 26.3, "Ru": 25.7, "Sn": 38.4}}, "structure": {"cell": {"a": 13.079, "b": 4.372, "c": 12.686}, "sites": [["La", "4c", 0.0499, 0.25, 0.1311], ["La", "4c", 0.2411, 0.25, 0.7901], ["La", "4c", 0.3822, 0.25, 0.0403], ["Ru", "4c", 0.1395, 0.25, 0.3704], ["Sn", "4c", 0.3117, 0.25, 0.4952], ["Sn", "4c", 0.4942, 0.25, 0.8108]], "relaxed_in": "r²SCAN", "starting_structure": "a calculated one from the Alexandria database"}, "ground_state": {"method": "r²SCAN", "program": "our DFT code", "energy_above_hull_meV_per_atom": 27, "magnetic_order": "none"}, "run_times": {"this_property": ["Our DFT code, r²SCAN single point with Bader charges (24 atoms, 126 k-points): 66 s on 16 vCPUs (Intel Xeon)."]}}